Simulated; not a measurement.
{"formula": "Sc3ZrIr", "space_group": "C2/m", "property": "electric field gradients and quadrupole couplings", "method": {"name": "r²SCAN", "program": "dft", "known_error": "These runs use the DFT code's usual PAW data, as the ground state did."}, "notes": ["The gradients are for atoms at rest. Vzz is the tensor's principal value of largest size. A coupling is the size of eQVzz/h, for the isotope's tabulated quadrupole moment Q (Stone, IAEA, INDC(NDS)-0833, 2021). A site's number counts its element's sites in the structure's order.", "Spin–orbit coupling is left out, which can move the gradients at and beside Ir. In our tests it moved some heavy elements' by next to nothing, and Bi's in Bi₂Se₃ by over half.", "The gradients are those of the magnetic state, whose order, uneven filling of the orbitals or slight distortion can give a site a gradient or an asymmetry that the structure's symmetry forbids. Where it makes a site's atoms differ, the largest is given. An NQR line leaves out the hyperfine field of that order, which would split it."], "caution": "Some of these results are doubtful; see the notes after them.", "structure": {"cell": {"a": 17.324, "b": 3.309, "c": 7.551, "beta": 103.13}, "sites": [["Sc", "4i", 0.0023, 0, 0.2029], ["Sc", "4i", 0.1824, 0, 0.8799], ["Sc", "4i", 0.1934, 0, 0.3147], ["Zr", "4i", 0.4096, 0, 0.4518], ["Ir", "4i", 0.3977, 0, 0.9428]], "relaxed_in": "r²SCAN", "starting_structure": "a calculated one from the Alexandria database"}, "values": {"sites": {"Sc1": {"Vzz_1e21_V_per_m2": 0.69, "asymmetry": 0.71, "isotope": "45Sc", "quadrupole_coupling_size_MHz": 3.66, "highest_NQR_line_MHz": 0.742}, "Sc2": {"Vzz_1e21_V_per_m2": 3.22, "asymmetry": 0.01, "isotope": "45Sc", "quadrupole_coupling_size_MHz": 17.1, "highest_NQR_line_MHz": 3.67}, "Sc3": {"Vzz_1e21_V_per_m2": -1.85, "asymmetry": 0.06, "isotope": "45Sc", "quadrupole_coupling_size_MHz": 9.85, "highest_NQR_line_MHz": 2.11}, "Zr": {"Vzz_1e21_V_per_m2": -4.06, "asymmetry": 0.47, "isotope": "91Zr", "quadrupole_coupling_size_MHz": 17.3, "highest_NQR_line_MHz": 4.98}, "Ir": {"Vzz_1e21_V_per_m2": 9.2, "asymmetry": 0.92, "Vzz_axis": "along b", "isotope": "191Ir", "quadrupole_coupling_size_MHz": 181, "highest_NQR_line_MHz": 103}}}, "ground_state": {"method": "r²SCAN", "program": "dft", "energy_above_hull_meV_per_atom": 124, "magnetic_order": "ferromagnetic", "kind_of_order_is_decided_in_this_method": false}, "notes_on_the_results": {"notes": ["By Löwdin's projections in the DFT code, Ir's d orbitals hold 8.13 electrons, and dxy + dx²−y² − (dxz + dyz)/2 − dz² is 0.00, with z along the axis of Vzz. These counts move charge from anions to cations, so they compare only between sites with like neighbours, and to about 0.03 electron. A positive imbalance makes Vzz more positive, but uneven p orbitals, which aren't counted, often outweigh it.", "The gradient at Ir is less sure than the known error says.", "At Sc1, Sc2, Sc3 and Zr, a coarser mesh of k-points may change the gradient by up to a quarter, or by 0.04 × 10²¹ V/m² where it is small.", "Where the asymmetry is near 1, Vzz's sign and axis say little.", "The remaining notes are on the crystal's structure and ground state.", "The magnetic order is undecided, since the lowest states are too close to rank with confidence. DFT often gives a metal weak moments that the real one lacks, so this one's may not be real."]}, "run_times": {"this_property": ["r²SCAN single point with electric field gradients (10 atoms, 1,920 k-points, spin-polarised): 11 min on 16 vCPUs (Intel Xeon).", "r²SCAN single point with electric field gradients on a coarser k-mesh as a check (10 atoms, 1,125 k-points, spin-polarised): 4.7 min on 16 vCPUs (Intel Xeon).", "r²SCAN single point (10 atoms, 450 k-points, spin-polarised): 68 s on 16 vCPUs (Intel Xeon).", "Together these used 4.5 vCPU-hours."]}}